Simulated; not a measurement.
{"formula": "TiPd3Be2", "space_group": "P4/mmm", "property": "optical response and colour of a metal", "method": {"name": "r²SCAN", "program": "dft", "known_error": "In our tests on 21 metals, its reflectance near 633 nm missed the measured one by 4 percentage points in the median, but by 19 to 28 in copper, TiN and AuAl₂, and in an earlier test by 38 in VN."}, "notes": ["The spectrum is that of independent particles, without local fields or spin–orbit coupling. The free electrons' damping isn't calculated, but taken as 0.1 eV. The transitions between bands are smeared by 0.1 eV, and their lifetimes, which would smooth peaks and dips, are left out.", "A reflectance is a flat surface's at normal incidence, and the colour is that of its mirror reflection in daylight. They and ε are means over polarisations. The film is free-standing and has that mean ε, and the sunlight is AM1.5G. The sphere is far smaller than the wavelength, and a value for a range is a mean over photon energy. The dip is the lowest clear local minimum from 390 to 750 nm, and its place is only rough.", "These are the figures of the magnetic order that is given, and can change much with that order. The plasma energy and colour can be far off if the moments are false.", "The lowest plasmon is taken as the first energy at which ε₁ rises through zero with an ε₂ under 2, or under 5 if that zero is sharp. The strongest peak of energy loss can lie far higher. Over 8 eV ε₁ often grazes zero, so the plasmon can be many eV wide, and another zero could have counted. Its energy hasn't been tested against measurement.", "The remaining notes are on the crystal's structure and ground state.", "r²SCAN can give a metal moments that are too large, or that the real one lacks, and can choose the wrong order."], "caution": "The crystal's structure or ground state is in some doubt; see the notes after the results.", "values": {"unscreened_plasma_energy_of_free_electrons_eV": 4.47, "least_unscreened_plasma_energy_over_polarisations_eV": 4.37, "polarisation_of_plasmon_and_onset": "none, as they are those of the mean ε", "lowest_plasmon_eV": 14.49, "interband_onset_eV": null, "reflectance_percent": {"450 nm": 50, "550 nm": 53, "633 nm": 59, "650 nm": 60}, "permittivity_at_633_nm": {"ε1": -5.5, "ε2": 19}, "dip_in_reflectance": {"wavelength_nm": 470, "reflectance_percent": 48}, "interband_ε2": {"0.5 eV": 45, "0.75 eV": 35, "1 eV": 37, "1.25 eV": 33, "1.5 eV": 29, "2 eV": 18, "3 eV": 14, "5 eV": 7.7}, "plasmonic_quality_−ε1/ε2_at_633_nm": 0.29, "colour_CIELAB": {"L*": 78, "a*": 4, "b*": 3, "C*": 5}, "sunlight_absorbed_by_an_opaque_piece_percent": 40, "daylight_through_a_10_nm_film_percent": 27, "width_of_hyperbolic_range_eV": 0.0, "absorption_of_a_small_sphere_in_water_um2_per_um3": {"400 to 700 nm": 16, "700 to 1350 nm": 4.7}, "mean_interband_ε2_from_800_to_2500_nm": 35}, "structure": {"cell": {"a": 2.786, "c": 9.674}, "sites": [["Ti", "1a", 0, 0, 0], ["Pd", "1d", 0.5, 0.5, 0.5], ["Pd", "2h", 0.5, 0.5, 0.2048], ["Be", "2g", 0, 0, 0.3493]], "relaxed_in": "r²SCAN", "starting_structure": "a calculated one from the Open Quantum Materials Database"}, "ground_state": {"method": "r²SCAN", "program": "dft", "energy_above_hull_meV_per_atom": 0, "magnetic_order": "antiferromagnetic", "kind_of_order_is_decided_in_this_method": false}, "notes_on_the_results": {"notes": ["The free electrons' plasma energy is 4.47 eV (4.5 across c and 4.4 along c). The mean ε₁ first rises through zero at 2.55 eV, but with an ε₂ of 15 that is too damped to count as a plasmon. The lowest zero that is sharp, or has little loss, is the plasmon at 14.49 eV. By axis, the lowest plasmons are: none under 8 eV (a zero at 1.25 eV is too damped) across c and 6.40 eV (a zero at 0.76 eV is too damped) along c.", "The mean ε₂ of the transitions between bands is already over 1 at 0.3 eV, the lowest energy that is looked at, so no onset is given. A clear window, in which it stays under 1 just above the plasmon, is looked for only where the plasmon lies under 5 eV.", "At 633 nm, depending on the polarisation, it reflects 57% across c and 63% along c, a contrast of 6 points.", "The absorption of a small sphere of it in water has no strong, clear peak between 0.5 and 5 eV, but rises to 68 μm² per μm³ by 5 eV. The sphere's plasmon needs ε₁ near −3.5 and a small ε₂.", "From 6.40 eV to 7.71 eV, ε₁ is negative for one polarisation and positive for another, and that is the widest of several such stretches. But to count as hyperbolic it has to be larger in size than ε₂ in both, and no such range is 0.05 eV wide. Within that stretch it comes nearest at 6.56 eV, where ε is −0.69 + 4.1i across c and 0.64 + 4.0i along c.", "The remaining notes are on the crystal's structure and ground state.", "The magnetic order is undecided, since the lowest states are too close to rank with confidence."]}, "run_times": {"this_property": ["r²SCAN single point with independent-particle optics (12 atoms, 1,024 k-points, 512-point k-mesh for the optics, 162 bands, k·p interpolation between the k-points, spin-polarised): 2.5 min on 16 vCPUs (Intel Xeon)."]}}